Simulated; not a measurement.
{"formula": "Gd3NbO7", "space_group": "Cmcm", "property": "effective masses", "method": {"name": "r²SCAN without spin–orbit coupling or phonons, as the bare bands' conductivity masses, averaged over each edge's carriers at 300 K", "program": "The DFT code and BoltzTraP2 26.3.1", "known_error": "We have no test on magnets, whose masses depend strongly on the functional."}, "notes": ["A carrier's mass is the harmonic mean over directions.", "The distance to the next band is the least at one k-point, among the states within 0.1 eV of the edge.", "Spin–orbit coupling on its heavy atoms can change the masses markedly.", "The moments are held in their order, which a real crystal may have lost at 300 K. Another order, even of nearly the same energy, can halve or double a heavy mass.", "Coordinates of k are in the reciprocal axes of the conventional cell.", "The remaining notes are on the crystal's structure and ground state.", "In a wide-gap oxide of Ti, V, Nb, Ta, Mo or W, the gap in r²SCAN is typically 0 to 15% below the measured edge of absorption, by our tests.", "r²SCAN can choose the wrong magnetic order, or give one to a crystal that really has none."], "caution": "The crystal's structure or ground state is in some doubt; see the notes after the results.", "structure": {"cell": {"a": 7.479, "b": 10.617, "c": 7.563}, "sites": [["Gd", "4a", 0, 0, 0], ["Gd", "8g", 0.2325, 0.2678, 0.25], ["Nb", "4b", 0, 0.5, 0], ["O", "4c", 0, 0.1365, 0.25], ["O", "4c", 0, 0.4361, 0.25], ["O", "4c", 0, 0.871, 0.25], ["O", "16h", 0.1952, 0.3765, 0.5315]], "relaxed_in": "r²SCAN", "starting_structure": "a calculated one from the Materials Project"}, "values": {"electron_mass_mₑ": 1.7, "electron_masses_by_direction_mₑ": {"along c": 0.92, "along b": 2.2, "along a": 4.3}, "electron_density_of_states_mass_mₑ": 3.8, "effective_density_of_conduction_states_at_300_K_per_cm3": 1.9e+20, "conduction_bottom_at": "Γ", "distance_to_the_next_conduction_band_of_its_spin_eV": 0.0, "hole_mass_mₑ": 2.1, "hole_masses_by_direction_mₑ": {"along a": 1.1, "along b": 3.1, "along c": 3.8}, "hole_density_of_states_mass_mₑ": 2.4, "effective_density_of_valence_states_at_300_K_per_cm3": 9.1e+19, "valence_top_at": "zone-boundary point k = (0, 1, 0)", "distance_to_the_next_valence_band_of_its_spin_eV": 0.05}, "ground_state": {"method": "r²SCAN", "program": "dft", "energy_above_hull_meV_per_atom": 0, "magnetic_order": "antiferromagnetic", "kind_of_order_is_decided_in_this_method": false}, "notes_on_the_results": {"notes": ["The remaining notes are on the crystal's structure and ground state.", "The magnetic order is undecided, since the lowest states are too close to rank with confidence.", "The gap depends on the order: in r²SCAN and on the same k-points, another state, with a net moment of 7.0 μB per formula unit, has a gap that is 0.19 eV narrower."]}, "run_times": {"this_property": ["r²SCAN single point with band energies, 5 runs (22 atoms, 128 k-points, spin-polarised): from 3.3 min (bands at 59 k-points) to 4.4 min (bands at 320 k-points) on 16 vCPUs (AMD EPYC), summing to 20 min.", "BoltzTraP2, band interpolation and Boltzmann transport (22 atoms, 14 bands, 584 irreducible k-points): 8 s on 4 vCPUs (Intel Xeon).", "Together these used 5.3 vCPU-hours."]}}